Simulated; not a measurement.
{"formula": "HfMnAs2", "space_group": "P-6m2", "property": "magnetocrystalline anisotropy and orbital moments", "method": {"name": "r²SCAN with spin–orbit coupling, in the projected form, by second variation, summed by tetrahedra", "program": "dft", "known_error": "On 20 ferromagnetic metals in our tests, given their measured structures and orders, it had the measured easy direction for 16 and the anisotropy constant within a factor of two for 10, but another order can reverse its sign. r²SCAN has no unique form for spins that can tilt. On 60 random magnets with small cells, in the DFT code but with smearing, older PAW data and coarser k-meshes, the spin–orbit part in its multicollinear form, which we trust less, differed from the projected form's by a median of 21%, and had the other sign for 6. In the projected form, second variation came within 10% of self-consistent runs for 56 of the 58 of those that had both."}, "notes": ["These values belong to the calculated collinear order, which may well not be the real one, and another order would have others.", "The anisotropy is for 0 K, and includes the dipolar energy. We haven't tested the orbital moments against measurements.", "An element's sites are numbered as they come in the structure.", "The remaining notes are on the crystal's structure and ground state.", "r²SCAN can give a metal moments that are too large, or that the real one lacks, and can choose the wrong order."], "values": {"anisotropy_constant_MJ_per_m3": -0.31, "anisotropy_energy_meV_per_magnetic_atom": -0.15, "easy_plane_at_right_angles_to": "c", "direction_is_clear_of_the_k_point_error": true, "orbital_moments_μB": {"spins along c": {"Hf": -0.009, "Mn": 0.023, "As1": 0.011, "As3": 0.003}, "spins along a": {"Hf": -0.012, "Mn": 0.03, "As1": 0.015, "As3": 0.002}}}, "structure": {"cell": {"a": 3.789, "c": 12.165}, "sites": [["Hf", "2g", 0, 0, 0.3655], ["Mn", "2h", "1/3", "2/3", 0.1235], ["As", "1a", 0, 0, 0], ["As", "1d", "1/3", "2/3", 0.5], ["As", "2i", "2/3", "1/3", 0.2365]], "relaxed_in": "r²SCAN", "starting_structure": "a calculated one from the Open Quantum Materials Database"}, "ground_state": {"method": "r²SCAN", "program": "dft", "energy_above_hull_meV_per_atom": 98, "magnetic_order": "antiferromagnetic"}, "notes_on_the_results": {"notes": ["In the calculated order, spins are parallel out to 8.15 Å, and opposed in all of the Mn–Mn pairs at 9.16 Å and in all at 9.91 Å. The real crystal's pattern can be another.", "Spin–orbit coupling is added to the collinear state by second variation. In r²SCAN the spin moments within atomic spheres are Hf ±0.03, Mn ±3.88, As1 ±0.22 μB.", "The spins lie in the plane at right angles to c. Along c they cost 0.146 meV per magnetic atom more, so K = −0.309 MJ/m³, to within about 0.059 from the k-points and how they are summed.", "In meV per magnetic atom, the energy along a less that along c is made of −0.096 from spin–orbit coupling in second variation with smearing, +0.056 from removing the smearing and −0.106 from the dipolar fields between the atoms (without a sample's shape). Half the change in each element's spin–orbit energy is Hf −0.012, Mn −0.007, As −0.056. That splits what two elements cause together equally between them, and would add up to the first part if second order were exact. The shares leave out what removing the smearing adds, so they are at best a rough guide to which element causes the anisotropy.", "Orbital moments are means over a site's atoms, projected on orthogonalised (Löwdin) atomic orbitals, in second variation, and positive where parallel to the atom's spin.", "The dipolar part is summed over the spin density of the run without spin–orbit coupling. It leaves out each atom's field on itself, taking an atom to be all the points that lie nearest to it. With touching spheres as the atoms, it would be −0.107 meV per magnetic atom, in place of −0.106.", "In its projected form, r²SCAN sees the spin density only along the direction that is being tested, so a tilt of the spins away from that direction has no exchange field.", "The finest k-mesh has 1,600 points. The directions' energies are summed on it by tetrahedra, which have no smearing but converge more slowly with the k-mesh. The density, the spin and orbital moments and the elements' shares have a Gaussian smearing of 0.1 eV. The PAW data and the cutoff, of 528 eV, are the defaults of the DFT code.", "The remaining notes are on the crystal's structure and ground state.", "The crystal lies 98 meV per atom above another structure of this formula, one from our own calculations in space group P-3m1."]}, "run_times": {"this_property": ["r²SCAN single point (16 atoms, 200 k-points, spin-polarised): 64 s on 8 vCPUs (Intel Xeon).", "NumPy and SciPy, dipolar sum over the spin density: 10 s on 8 vCPUs (Intel Xeon).", "r²SCAN single point with force-theorem magnetic anisotropy, continued from the converged state, 2 runs (16 atoms, 200 k-points, spin-polarised): 4.6 min and 16 min (1,600-point k-mesh for the non-self-consistent bands) on 8 vCPUs (Intel Xeon).", "Together these used 2.9 vCPU-hours."]}}